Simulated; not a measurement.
{"formula": "RbNa2I3", "space_group": "Immm", "property": "effective masses", "method": {"name": "r²SCAN+rVV10 without spin–orbit coupling or phonons, as the bare bands' conductivity masses, averaged over each edge's carriers at 300 K", "program": "The DFT code and BoltzTraP2 26.3.1", "known_error": "In our tests against HSE06 with spin–orbit coupling, r²SCAN's mean masses were 8% off for the electrons of 12 semiconductors and 13% off for the holes of nine, which were mostly too light."}, "notes": ["A carrier's mass is the harmonic mean over directions.", "The distance to the next band is the least at one k-point, among the states within 0.1 eV of the edge.", "Spin–orbit coupling on its heavy atoms can change the masses markedly.", "Values are capped at 50 mₑ. A heavier mass is only rough, and the interpolation's noise can make it far too light.", "The remaining notes are on the crystal's structure and ground state.", "The gap of a halide in r²SCAN+rVV10 is typically 25 to 35% too narrow, by our tests.", "With spin–orbit coupling a gap in r²SCAN+rVV10 is usually too narrow, so it needn't be nearer the real one than the gap without."], "structure": {"cell": {"a": 4.638, "b": 6.285, "c": 16.276}, "sites": [["Rb", "2a", 0, 0, 0], ["Na", "4i", 0, 0, 0.3116], ["I", "2c", 0.5, 0.5, 0], ["I", "4j", 0.5, 0, 0.1844]], "relaxed_in": "r²SCAN+rVV10", "starting_structure": "a calculated one, made by putting other elements into a structure from the Materials Project or the Crystallography Open Database and relaxing it with the learned potential PET-OMat"}, "values": {"electron_mass_mₑ": 0.33, "electron_masses_by_direction_mₑ": {"along c": 0.32, "along a": 0.33, "along b": 0.34}, "electron_density_of_states_mass_mₑ": 0.32, "effective_density_of_conduction_states_at_300_K_per_cm3": 4.6e+18, "conduction_bottom_at": "Γ", "distance_to_the_next_conduction_band_eV": 1.37, "hole_mass_mₑ": 1.5, "hole_masses_by_direction_mₑ": {"along a": 0.56, "along b": 5.2, "along c": "over 50"}, "hole_density_of_states_mass_mₑ": 3.2, "effective_density_of_valence_states_at_300_K_per_cm3": 1.4e+20, "valence_top_at": "Γ", "distance_to_the_next_valence_band_eV": 0.03}, "ground_state": {"method": "r²SCAN+rVV10", "program": "dft", "energy_above_hull_meV_per_atom": 43, "magnetic_order": "none"}, "notes_on_the_results": {"notes": ["Holes, whose edge lies at Γ: 0.56 mₑ along a, 5.19 along b and 53 along c, with a harmonic mean of 1.51. Their density-of-states mass, with all bands and valleys, is 3.20 mₑ. At the edge's own wavevector, the next band lies 0.11 eV lower. Among the states within 0.1 eV of the edge, that vertical distance falls to about 0.03 eV."]}, "run_times": {"this_property": ["r²SCAN+rVV10 single point with band energies, 2 runs (6 atoms, 48 k-points): 14 s (bands at 47 k-points) and 19 s (bands at 48 k-points) on 4 vCPUs (Intel Xeon).", "r²SCAN+rVV10 single point with band energies, 4 runs (6 atoms, 48 k-points): from 6 s (bands at 257 k-points) to 23 s (bands at 320 k-points) on 16 vCPUs, summing to 60 s.", "BoltzTraP2, band interpolation and Boltzmann transport (6 atoms, 5 bands, 585 irreducible k-points): 17 s on 4 vCPUs (AMD EPYC).", "Together these used 19 vCPU-minutes."]}}